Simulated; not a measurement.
{"material": "amorphous Zr₁O₁.₄₅N₀.₃₆ on GaN", "family": "amorphous insulators on GaN and silicon carbide", "design": {"channel": "GaN", "host": "Zr", "guest": "Zr", "share": 0.4, "nitrogen": 0.2}, "what": "one periodic stack of amorphous Zr₁O₁.₄₅N₀.₃₆ and GaN(0001), with two interfaces", "formula": "Ga120Zr38H18N136O61", "method": "Quenched from the melt with the learned potential PET-MAD, and partly relaxed in r²SCAN with the channel's inner planes held. The barriers use this stack's line-up, HSE06 edges for the channel, and dielectric-dependent PBE0 edges for the vibrating glass. The channel is two mirrored halves, whose backs are capped with hydrogen and face each other across a gap.", "check_against_measurements": {"summary": "Barriers for holes were compared with 18 photoemission values from three groups, mostly of simple oxides on GaN. A change of insulator within one group's values was 0.63 eV off, against 1.03 eV for predicting no change, but among the metal oxides alone it was hardly better than predicting no change. Barriers for electrons failed the same check (1.6 eV off, no better than no change), and oxynitrides, the interface's own dipole and the other properties are unchecked.", "properties": {"barrier for holes": {"bar": "missed, with an error in a change of 0.63 eV, where 0.5 was allowed and predicting no change gives 1.03", "least_change_taken_as_resolved": "0.65 eV"}}, "failed": {"barrier for electrons": "an error in a change of 1.63 eV, against a bar of 0.50 and 1.60 for predicting no change"}}, "known_limit": "Against 12 measured cases on GaN and SiC, ten of this method's conduction edges were within about 0.8 eV, as often high as low. MgO's was about 3 eV too low, and that of an oxide of Al and Ti 1.5 eV too high. So a change in the barrier for electrons between insulators was no better than predicting none.", "caveats": ["By our own rule, a cell is partly crystallised if its cations' strongest Bragg peak is over half a perfect crystal's. Glassy ones have 0.15 to 0.4 of it, and some lie between.", "The hybrid's gaps of these glasses can miss those of real films by about 2 eV either way. Silica's is 9.9 eV against a measured 8.9 (Afanas'ev and Stesmans, 2000), and MgO's barriers on GaN are 2.3 eV for holes and 0.1 for electrons, against a measured 1.2 and 2.8 (Supardan and colleagues, 2019)."], "against_photoemission": "This very pair wasn't compared. In the check's ZrO₂ on GaN, the insulator's conduction edge over the channel's valence edge is 0.32 eV below one group's measured value, and the barrier for holes is 0.75 eV above one group's measured value. Nitrogen moves the valence edge, and this design may miss by another amount.", "quench_ps": 13.8, "partly_crystallised": false, "strongest_bragg_peak_of_the_cations": 0.373, "barriers_ev": {"electrons": 1.026, "holes": -0.041}, "r2scan_gap_at_one_k_point_ev": 1.758, "largest_force_left_ev_angstrom": 0.113, "structure_from_learned_potential": {"lattice_angstrom": [[9.567, 5.524, 0.0], [-9.567, 5.524, 0.0], [0.0, 0.0, 44.792]], "sites_fractional": [["Ga", 0.9979, 0.5055, 0.6254], ["Ga", 0.1685, 0.8352, 0.6274], ["Ga", 0.0034, 0.0014, 0.6236], ["Ga", 0.1643, 0.3337, 0.6257], ["Ga", 0.3348, 0.6724, 0.6267], ["Ga", 0.3359, 0.1719, 0.6283], ["Ga", 0.5009, 0.5026, 0.626], ["Ga", 0.6655, 0.8366, 0.6269], ["Ga", 0.5074, 0.0102, 0.6259], ["Ga", 0.6741, 0.3414, 0.6266], ["Ga", 0.8332, 0.672, 0.631], ["Ga", 0.835, 0.1709, 0.6241], ["N", 0.1691, 0.6704, 0.612], ["N", 0.3357, 0.0046, 0.6138], ["N", 0.1701, 0.1702, 0.6114], ["N", 0.3328, 0.5033, 0.6131], ["N", 0.5008, 0.8386, 0.6122], ["N", 0.5036, 0.3367, 0.6129], ["N", 0.668, 0.6706, 0.6132], ["N", 0.8333, 0.0008, 0.612], ["N", 0.6707, 0.1744, 0.611], ["N", 0.8341, 0.51, 0.612], ["N", 0.0001, 0.832, 0.6126], ["N", 0.0016, 0.3392, 0.6117], ["Ga", 0.1672, 0.6675, 0.5685], ["Ga", 0.3332, 0.0006, 0.5692], ["Ga", 0.1679, 0.1674, 0.5681], ["Ga", 0.3334, 0.5007, 0.5687], ["Ga", 0.5001, 0.8338, 0.5685], ["Ga", 0.5006, 0.3334, 0.5689], ["Ga", 0.668, 0.6673, 0.5692], ["Ga", 0.8328, 0.9995, 0.5681], ["Ga", 0.6669, 0.1678, 0.5679], ["Ga", 0.8331, 0.5018, 0.5687], ["Ga", 0.9993, 0.8314, 0.5689], ["Ga", 0.0005, 0.3346, 0.5681], ["N", 0.0, 0.5, 0.5541], ["N", 0.1667, 0.8333, 0.5541], ["N", 0.0, 0.0, 0.5541], ["N", 0.1667, 0.3333, 0.5541], ["N", 0.3333, 0.6667, 0.5541], ["N", 0.3333, 0.1667, 0.5541], ["N", 0.5, 0.5, 0.5541], ["N", 0.6667, 0.8333, 0.5541], ["N", 0.5, 0.0, 0.5541], ["N", 0.6667, 0.3333, 0.5541], ["N", 0.8333, 0.6667, 0.5541], ["N", 0.8333, 0.1667, 0.5541], ["Ga", 0.0, 0.5, 0.5104], ["Ga", 0.1667, 0.8333, 0.5104], ["Ga", 0.0, 0.0, 0.5104], ["Ga", 0.1667, 0.3333, 0.5104], ["Ga", 0.3333, 0.6667, 0.5104], ["Ga", 0.3333, 0.1667, 0.5104], ["Ga", 0.5, 0.5, 0.5104], ["Ga", 0.6667, 0.8333, 0.5104], ["Ga", 0.5, 0.0, 0.5104], ["Ga", 0.6667, 0.3333, 0.5104], ["Ga", 0.8333, 0.6667, 0.5104], ["Ga", 0.8333, 0.1667, 0.5104], ["N", 0.1667, 0.6667, 0.4961], ["N", 0.3333, 1.0, 0.4961], ["N", 0.1667, 0.1667, 0.4961], ["N", 0.3333, 0.5, 0.4961], ["N", 0.5, 0.8333, 0.4961], ["N", 0.5, 0.3333, 0.4961], ["N", 0.6667, 0.6667, 0.4961], ["N", 0.8333, 1.0, 0.4961], ["N", 0.6667, 0.1667, 0.4961], ["N", 0.8333, 0.5, 0.4961], ["N", 0.0, 0.8333, 0.4961], ["N", 1.0, 0.3333, 0.4961], ["Ga", 0.1667, 0.6667, 0.4525], ["Ga", 0.3333, 1.0, 0.4525], ["Ga", 0.1667, 0.1667, 0.4525], ["Ga", 0.3333, 0.5, 0.4525], ["Ga", 0.5, 0.8333, 0.4525], ["Ga", 0.5, 0.3333, 0.4525], ["Ga", 0.6667, 0.6667, 0.4525], ["Ga", 0.8333, 1.0, 0.4525], ["Ga", 0.6667, 0.1667, 0.4525], ["Ga", 0.8333, 0.5, 0.4525], ["Ga", 0.0, 0.8333, 0.4525], ["Ga", 1.0, 0.3333, 0.4525], ["N", 0.0, 0.5, 0.4382], ["N", 0.1667, 0.8333, 0.4382], ["N", 0.0, 0.0, 0.4382], ["N", 0.1667, 0.3333, 0.4382], ["N", 0.3333, 0.6667, 0.4382], ["N", 0.3333, 0.1667, 0.4382], ["N", 0.5, 0.5, 0.4382], ["N", 0.6667, 0.8333, 0.4382], ["N", 0.5, 0.0, 0.4382], ["N", 0.6667, 0.3333, 0.4382], ["N", 0.8333, 0.6667, 0.4382], ["N", 0.8333, 0.1667, 0.4382], ["Ga", 0.0, 0.5, 0.3945], ["Ga", 0.1667, 0.8333, 0.3945], ["Ga", 0.0, 0.0, 0.3945], ["Ga", 0.1667, 0.3333, 0.3945], ["Ga", 0.3333, 0.6667, 0.3945], ["Ga", 0.3333, 0.1667, 0.3945], ["Ga", 0.5, 0.5, 0.3945], ["Ga", 0.6667, 0.8333, 0.3945], ["Ga", 0.5, 0.0, 0.3945], ["Ga", 0.6667, 0.3333, 0.3945], ["Ga", 0.8333, 0.6667, 0.3945], ["Ga", 0.8333, 0.1667, 0.3945], ["N", 0.1667, 0.6667, 0.3802], ["N", 0.3333, 1.0, 0.3802], ["N", 0.1667, 0.1667, 0.3802], ["N", 0.3333, 0.5, 0.3802], ["N", 0.5, 0.8333, 0.3802], ["N", 0.5, 0.3333, 0.3802], ["N", 0.6667, 0.6667, 0.3802], ["N", 0.8333, 1.0, 0.3802], ["N", 0.6667, 0.1667, 0.3802], ["N", 0.8333, 0.5, 0.3802], ["N", 0.0, 0.8333, 0.3802], ["N", 1.0, 0.3333, 0.3802], ["H", 0.3333, 1.0, 0.3574], ["H", 0.1667, 0.1667, 0.3574], ["H", 0.3333, 0.5, 0.3574], ["H", 0.5, 0.8333, 0.3574], ["H", 0.6667, 0.6667, 0.3574], ["H", 0.6667, 0.1667, 0.3574], ["H", 0.8333, 0.5, 0.3574], ["H", 0.0, 0.8333, 0.3574], ["H", 1.0, 0.3333, 0.3574], ["Ga", 0.0015, 0.505, 0.9981], ["Ga", 0.1703, 0.8371, 0.9989], ["Ga", 0.0027, 0.9971, 0.9997], ["Ga", 0.1674, 0.3324, 0.0039], ["Ga", 0.3344, 0.6661, 0.0078], ["Ga", 0.3343, 0.1697, 0.0002], ["Ga", 0.5018, 0.4983, 0.0019], ["Ga", 0.671, 0.8308, 0.9992], ["Ga", 0.4993, 0.0035, 0.999], ["Ga", 0.6713, 0.3312, 1.0], ["Ga", 0.8279, 0.6611, 0.9981], ["Ga", 0.8386, 0.163, 0.9996], ["N", 0.1683, 0.6691, 0.0141], ["N", 0.3345, 0.0028, 0.0142], ["N", 0.167, 0.1647, 0.0151], ["N", 0.3352, 0.5002, 0.0163], ["N", 0.503, 0.8357, 0.0123], ["N", 0.5038, 0.3321, 0.0142], ["N", 0.6656, 0.6658, 0.0152], ["N", 0.8348, 0.9961, 0.0145], ["N", 0.6698, 0.1627, 0.014], ["N", 0.8356, 0.4994, 0.0144], ["N", 0.9992, 0.8272, 0.013], ["N", 0.0001, 0.3365, 0.0141], ["Ga", 0.1644, 0.6667, 0.0586], ["Ga", 0.3334, 0.0003, 0.0578], ["Ga", 0.1664, 0.1652, 0.0585], ["Ga", 0.334, 0.499, 0.0599], ["Ga", 0.503, 0.8362, 0.0582], ["Ga", 0.5009, 0.3327, 0.058], ["Ga", 0.6675, 0.667, 0.0582], ["Ga", 0.8339, 0.9997, 0.0578], ["Ga", 0.6676, 0.1666, 0.0576], ["Ga", 0.8335, 0.5002, 0.0576], ["Ga", 0.9993, 0.8319, 0.0571], ["Ga", 0.9988, 0.3339, 0.0579], ["N", 0.0, 0.5, 0.0723], ["N", 0.1667, 0.8333, 0.0723], ["N", 0.0, 0.0, 0.0723], ["N", 0.1667, 0.3333, 0.0723], ["N", 0.3333, 0.6667, 0.0723], ["N", 0.3333, 0.1667, 0.0723], ["N", 0.5, 0.5, 0.0723], ["N", 0.6667, 0.8333, 0.0723], ["N", 0.5, 0.0, 0.0723], ["N", 0.6667, 0.3333, 0.0723], ["N", 0.8333, 0.6667, 0.0723], ["N", 0.8333, 0.1667, 0.0723], ["Ga", 0.0, 0.5, 0.116], ["Ga", 0.1667, 0.8333, 0.116], ["Ga", 0.0, 0.0, 0.116], ["Ga", 0.1667, 0.3333, 0.116], ["Ga", 0.3333, 0.6667, 0.116], ["Ga", 0.3333, 0.1667, 0.116], ["Ga", 0.5, 0.5, 0.116], ["Ga", 0.6667, 0.8333, 0.116], ["Ga", 0.5, 0.0, 0.116], ["Ga", 0.6667, 0.3333, 0.116], ["Ga", 0.8333, 0.6667, 0.116], ["Ga", 0.8333, 0.1667, 0.116], ["N", 0.1667, 0.6667, 0.1303], ["N", 0.3333, 1.0, 0.1303], ["N", 0.1667, 0.1667, 0.1303], ["N", 0.3333, 0.5, 0.1303], ["N", 0.5, 0.8333, 0.1303], ["N", 0.5, 0.3333, 0.1303], ["N", 0.6667, 0.6667, 0.1303], ["N", 0.8333, 1.0, 0.1303], ["N", 0.6667, 0.1667, 0.1303], ["N", 0.8333, 0.5, 0.1303], ["N", 0.0, 0.8333, 0.1303], ["N", 1.0, 0.3333, 0.1303], ["Ga", 0.1667, 0.6667, 0.1739], ["Ga", 0.3333, 1.0, 0.1739], ["Ga", 0.1667, 0.1667, 0.1739], ["Ga", 0.3333, 0.5, 0.1739], ["Ga", 0.5, 0.8333, 0.1739], ["Ga", 0.5, 0.3333, 0.1739], ["Ga", 0.6667, 0.6667, 0.1739], ["Ga", 0.8333, 1.0, 0.1739], ["Ga", 0.6667, 0.1667, 0.1739], ["Ga", 0.8333, 0.5, 0.1739], ["Ga", 0.0, 0.8333, 0.1739], ["Ga", 1.0, 0.3333, 0.1739], ["N", 0.0, 0.5, 0.1882], ["N", 0.1667, 0.8333, 0.1882], ["N", 0.0, 0.0, 0.1882], ["N", 0.1667, 0.3333, 0.1882], ["N", 0.3333, 0.6667, 0.1882], ["N", 0.3333, 0.1667, 0.1882], ["N", 0.5, 0.5, 0.1882], ["N", 0.6667, 0.8333, 0.1882], ["N", 0.5, 0.0, 0.1882], ["N", 0.6667, 0.3333, 0.1882], ["N", 0.8333, 0.6667, 0.1882], ["N", 0.8333, 0.1667, 0.1882], ["Ga", 0.0, 0.5, 0.2319], ["Ga", 0.1667, 0.8333, 0.2319], ["Ga", 0.0, 0.0, 0.2319], ["Ga", 0.1667, 0.3333, 0.2319], ["Ga", 0.3333, 0.6667, 0.2319], ["Ga", 0.3333, 0.1667, 0.2319], ["Ga", 0.5, 0.5, 0.2319], ["Ga", 0.6667, 0.8333, 0.2319], ["Ga", 0.5, 0.0, 0.2319], ["Ga", 0.6667, 0.3333, 0.2319], ["Ga", 0.8333, 0.6667, 0.2319], ["Ga", 0.8333, 0.1667, 0.2319], ["N", 0.1667, 0.6667, 0.2462], ["N", 0.3333, 1.0, 0.2462], ["N", 0.1667, 0.1667, 0.2462], ["N", 0.3333, 0.5, 0.2462], ["N", 0.5, 0.8333, 0.2462], ["N", 0.5, 0.3333, 0.2462], ["N", 0.6667, 0.6667, 0.2462], ["N", 0.8333, 1.0, 0.2462], ["N", 0.6667, 0.1667, 0.2462], ["N", 0.8333, 0.5, 0.2462], ["N", 0.0, 0.8333, 0.2462], ["N", 1.0, 0.3333, 0.2462], ["H", 0.3333, 1.0, 0.269], ["H", 0.1667, 0.1667, 0.269], ["H", 0.3333, 0.5, 0.269], ["H", 0.5, 0.8333, 0.269], ["H", 0.6667, 0.6667, 0.269], ["H", 0.6667, 0.1667, 0.269], ["H", 0.8333, 0.5, 0.269], ["H", 0.0, 0.8333, 0.269], ["H", 1.0, 0.3333, 0.269], ["O", 0.9964, 0.5277, 0.666], ["N", 0.5725, 0.7862, 0.7267], ["O", 0.7019, 0.9973, 0.9089], ["O", 0.5613, 0.04, 0.7225], ["O", 0.3013, 0.589, 0.8356], ["N", 0.5605, 0.2738, 0.8401], ["Zr", 0.6228, 0.6618, 0.696], ["Zr", 0.8219, 0.4876, 0.9329], ["N", 0.9698, 0.1338, 0.7718], ["Zr", 0.8129, 0.5114, 0.701], ["O", 0.1828, 0.5215, 0.7281], ["N", 0.7747, 0.6131, 0.9581], ["Zr", 0.6881, 0.1437, 0.9333], ["O", 0.897, 0.3884, 0.7159], ["N", 0.016, 0.5264, 0.9551], ["N", 0.2724, 0.2338, 0.7889], ["O", 0.5343, 0.1431, 0.9033], ["Zr", 0.0208, 0.3494, 0.939], ["O", 0.3435, 0.9975, 0.7732], ["Zr", 0.8769, 0.1839, 0.8054], ["O", 0.3415, 0.1999, 0.6691], ["O", 0.3609, 0.2515, 0.7315], ["O", 0.0856, 0.5069, 0.8672], ["Zr", 0.7101, 0.9119, 0.8664], ["Zr", 0.5761, 0.1004, 0.8606], ["Zr", 0.3805, 0.6437, 0.748], ["O", 0.6822, 0.4962, 0.9013], ["Zr", 0.267, 0.4, 0.8071], ["O", 0.6247, 0.3028, 0.7197], ["N", 0.4581, 0.5499, 0.783], ["Zr", 0.5092, 0.3933, 0.8706], ["O", 0.4706, 0.4906, 0.9614], ["O", 0.3327, 0.6969, 0.6689], ["O", 0.0026, 0.9885, 0.9589], ["O", 0.3207, 0.2071, 0.8995], ["O", 0.1938, 0.9768, 0.7269], ["O", 0.052, 0.6778, 0.789], ["N", 0.0179, 0.6879, 0.7209], ["O", 0.3366, 0.7438, 0.7814], ["Zr", 0.6286, 0.6312, 0.9332], ["Zr", 0.9466, 0.3014, 0.8706], ["Zr", 0.4102, 0.8074, 0.8236], ["N", 0.5392, 0.2577, 0.7763], ["O", 0.6403, 0.5699, 0.8479], ["O", 0.8313, 0.3039, 0.776], ["Zr", 0.3141, 0.3435, 0.9319], ["O", 0.4526, 0.008, 0.8254], ["Zr", 0.8295, 0.6705, 0.8714], ["O", 0.7022, 0.0204, 0.7879], ["O", 0.7008, 0.5253, 0.788], ["O", 0.5497, 0.0361, 0.6668], ["O", 0.0108, 0.999, 0.6651], ["O", 0.1497, 0.3083, 0.6674], ["Zr", 0.7143, 0.2023, 0.6962], ["Zr", 0.2836, 0.532, 0.8815], ["O", 0.4981, 0.0271, 0.9575], ["O", 0.5964, 0.7903, 0.8304], ["Zr", 0.7155, 0.3651, 0.8022], ["Zr", 0.6512, 0.6718, 0.805], ["O", 0.3316, 0.1857, 0.9585], ["Zr", 0.1497, 0.724, 0.9228], ["O", 0.6355, 0.8227, 0.6686], ["O", 0.1938, 0.0369, 0.8408], ["O", 0.158, 0.8239, 0.6691], ["N", 0.1416, 0.3382, 0.9023], ["O", 0.8362, 0.1352, 0.7217], ["O", 0.0834, 0.9224, 0.7815], ["Zr", 0.7706, 0.9614, 0.7532], ["O", 0.8851, 0.8398, 0.8441], ["Zr", 0.1725, 0.8083, 0.7557], ["O", 0.9375, 0.961, 0.7212], ["Zr", 0.1322, 0.1045, 0.7558], ["O", 0.3263, 0.359, 0.851], ["N", 0.4433, 0.5069, 0.9034], ["O", 0.2759, 0.6508, 0.9138], ["O", 0.9677, 0.0524, 0.8917], ["N", 0.8511, 0.3166, 0.9093], ["O", 0.4864, 0.5035, 0.668], ["Zr", 0.9752, 0.1304, 0.6901], ["O", 0.935, 0.6318, 0.8406], ["O", 0.2404, 0.9068, 0.9014], ["O", 0.0558, 0.2351, 0.8394], ["O", 0.8856, 0.3687, 0.8307], ["O", 0.3159, 0.7914, 0.7235], ["Zr", 0.1479, 0.1578, 0.8678], ["N", 0.7671, 0.111, 0.8515], ["Zr", 0.8592, 0.973, 0.9316], ["Zr", 0.0585, 0.8339, 0.8217], ["O", 0.4327, 0.5074, 0.7225], ["O", 0.2116, 0.7754, 0.8345], ["O", 0.7747, 0.8111, 0.7774], ["O", 0.5106, 0.8895, 0.8678], ["O", 0.6906, 0.5665, 0.727], ["Zr", 0.0224, 0.853, 0.6955], ["O", 0.7159, 0.3551, 0.6671], ["O", 0.8442, 0.1698, 0.6654], ["O", 0.2108, 0.8579, 0.9583], ["O", 0.6812, 0.8162, 0.9575], ["N", 0.1104, 0.4253, 0.7894], ["Zr", 0.4478, 0.125, 0.738], ["O", 0.6917, 0.3137, 0.9591], ["N", 0.8609, 0.1543, 0.9571], ["O", 0.1794, 0.3472, 0.963], ["N", 0.8203, 0.6811, 0.6749], ["Zr", 0.0855, 0.5609, 0.8215], ["Zr", 0.4903, 0.8648, 0.6936], ["Zr", 0.355, 0.0532, 0.9294], ["O", 0.9585, 0.6595, 0.9046], ["Zr", 0.0062, 0.3377, 0.747], ["O", 0.7543, 0.7851, 0.9003], ["Zr", 0.5269, 0.4309, 0.7547], ["Zr", 0.3826, 0.1412, 0.8077], ["O", 0.1257, 0.2483, 0.7223], ["Zr", 0.1458, 0.6362, 0.6946], ["Zr", 0.3192, 0.3356, 0.6924]]}, "structure_after_r2scan": {"lattice_angstrom": [[9.567, 5.524, 0.0], [-9.567, 5.524, 0.0], [0.0, 0.0, 44.792]], "sites_fractional": [["Ga", 0.9977, 0.5045, 0.6248], ["Ga", 0.1672, 0.8335, 0.6276], ["Ga", 0.0022, 0.9997, 0.6236], ["Ga", 0.1633, 0.332, 0.626], ["Ga", 0.3327, 0.6703, 0.6268], ["Ga", 0.3347, 0.1707, 0.628], ["Ga", 0.4997, 0.5011, 0.6261], ["Ga", 0.6637, 0.8342, 0.6269], ["Ga", 0.5064, 0.008, 0.6258], ["Ga", 0.6737, 0.3398, 0.6267], ["Ga", 0.832, 0.6698, 0.631], ["Ga", 0.8342, 0.1691, 0.624], ["N", 0.1685, 0.6698, 0.6117], ["N", 0.3348, 0.0033, 0.6137], ["N", 0.1686, 0.1688, 0.6113], ["N", 0.3316, 0.5016, 0.6131], ["N", 0.4992, 0.8364, 0.6121], ["N", 0.5033, 0.3357, 0.6129], ["N", 0.6667, 0.6688, 0.6131], ["N", 0.8321, 0.9989, 0.6119], ["N", 0.6701, 0.1729, 0.611], ["N", 0.8333, 0.5082, 0.6118], ["N", 0.9992, 0.8306, 0.6125], ["N", 0.0009, 0.3375, 0.6116], ["Ga", 0.1672, 0.6675, 0.5685], ["Ga", 0.3331, 0.0004, 0.5694], ["Ga", 0.1677, 0.1673, 0.5682], ["Ga", 0.3331, 0.5005, 0.5689], ["Ga", 0.4999, 0.8336, 0.5687], ["Ga", 0.5007, 0.3334, 0.5691], ["Ga", 0.6678, 0.6671, 0.5693], ["Ga", 0.8326, 0.9992, 0.5683], ["Ga", 0.6669, 0.1679, 0.568], ["Ga", 0.8329, 0.5018, 0.5688], ["Ga", 0.9992, 0.8312, 0.569], ["Ga", 0.0006, 0.3344, 0.5682], ["N", 0.0, 0.5, 0.5541], ["N", 0.1667, 0.8333, 0.5541], ["N", 0.0, 0.0, 0.5541], ["N", 0.1667, 0.3333, 0.5541], ["N", 0.3333, 0.6667, 0.5541], ["N", 0.3333, 0.1667, 0.5541], ["N", 0.5, 0.5, 0.5541], ["N", 0.6667, 0.8333, 0.5541], ["N", 0.5, 0.0, 0.5541], ["N", 0.6667, 0.3333, 0.5541], ["N", 0.8333, 0.6667, 0.5541], ["N", 0.8333, 0.1667, 0.5541], ["Ga", 0.0, 0.5, 0.5104], ["Ga", 0.1667, 0.8333, 0.5104], ["Ga", 0.0, 0.0, 0.5104], ["Ga", 0.1667, 0.3333, 0.5104], ["Ga", 0.3333, 0.6667, 0.5104], ["Ga", 0.3333, 0.1667, 0.5104], ["Ga", 0.5, 0.5, 0.5104], ["Ga", 0.6667, 0.8333, 0.5104], ["Ga", 0.5, 0.0, 0.5104], ["Ga", 0.6667, 0.3333, 0.5104], ["Ga", 0.8333, 0.6667, 0.5104], ["Ga", 0.8333, 0.1667, 0.5104], ["N", 0.1667, 0.6667, 0.4961], ["N", 0.3333, 1.0, 0.4961], ["N", 0.1667, 0.1667, 0.4961], ["N", 0.3333, 0.5, 0.4961], ["N", 0.5, 0.8333, 0.4961], ["N", 0.5, 0.3333, 0.4961], ["N", 0.6667, 0.6667, 0.4961], ["N", 0.8333, 1.0, 0.4961], ["N", 0.6667, 0.1667, 0.4961], ["N", 0.8333, 0.5, 0.4961], ["N", 0.0, 0.8333, 0.4961], ["N", 1.0, 0.3333, 0.4961], ["Ga", 0.1667, 0.6667, 0.4525], ["Ga", 0.3333, 1.0, 0.4525], ["Ga", 0.1667, 0.1667, 0.4525], ["Ga", 0.3333, 0.5, 0.4525], ["Ga", 0.5, 0.8333, 0.4525], ["Ga", 0.5, 0.3333, 0.4525], ["Ga", 0.6667, 0.6667, 0.4525], ["Ga", 0.8333, 1.0, 0.4525], ["Ga", 0.6667, 0.1667, 0.4525], ["Ga", 0.8333, 0.5, 0.4525], ["Ga", 0.0, 0.8333, 0.4525], ["Ga", 1.0, 0.3333, 0.4525], ["N", 0.0, 0.5, 0.4382], ["N", 0.1667, 0.8333, 0.4382], ["N", 0.0, 0.0, 0.4382], ["N", 0.1667, 0.3333, 0.4382], ["N", 0.3333, 0.6667, 0.4382], ["N", 0.3333, 0.1667, 0.4382], ["N", 0.5, 0.5, 0.4382], ["N", 0.6667, 0.8333, 0.4382], ["N", 0.5, 0.0, 0.4382], ["N", 0.6667, 0.3333, 0.4382], ["N", 0.8333, 0.6667, 0.4382], ["N", 0.8333, 0.1667, 0.4382], ["Ga", 0.0, 0.5, 0.3945], ["Ga", 0.1667, 0.8333, 0.3945], ["Ga", 0.0, 0.0, 0.3945], ["Ga", 0.1667, 0.3333, 0.3945], ["Ga", 0.3333, 0.6667, 0.3945], ["Ga", 0.3333, 0.1667, 0.3945], ["Ga", 0.5, 0.5, 0.3945], ["Ga", 0.6667, 0.8333, 0.3945], ["Ga", 0.5, 0.0, 0.3945], ["Ga", 0.6667, 0.3333, 0.3945], ["Ga", 0.8333, 0.6667, 0.3945], ["Ga", 0.8333, 0.1667, 0.3945], ["N", 0.1667, 0.6667, 0.3802], ["N", 0.3333, 1.0, 0.3802], ["N", 0.1667, 0.1667, 0.3802], ["N", 0.3333, 0.5, 0.3802], ["N", 0.5, 0.8333, 0.3802], ["N", 0.5, 0.3333, 0.3802], ["N", 0.6667, 0.6667, 0.3802], ["N", 0.8333, 1.0, 0.3802], ["N", 0.6667, 0.1667, 0.3802], ["N", 0.8333, 0.5, 0.3802], ["N", 0.0, 0.8333, 0.3802], ["N", 1.0, 0.3333, 0.3802], ["H", 0.3333, 1.0, 0.3574], ["H", 0.1667, 0.1667, 0.3574], ["H", 0.3333, 0.5, 0.3574], ["H", 0.5, 0.8333, 0.3574], ["H", 0.6667, 0.6667, 0.3574], ["H", 0.6667, 0.1667, 0.3574], ["H", 0.8333, 0.5, 0.3574], ["H", 0.0, 0.8333, 0.3574], ["H", 1.0, 0.3333, 0.3574], ["Ga", 0.9995, 0.5032, 0.9975], ["Ga", 0.1687, 0.8353, 0.9986], ["Ga", 0.001, 0.9956, 0.999], ["Ga", 0.1655, 0.3312, 0.0035], ["Ga", 0.3331, 0.6647, 0.0072], ["Ga", 0.3327, 0.168, 1.0], ["Ga", 0.4996, 0.4963, 0.0016], ["Ga", 0.6692, 0.8287, 0.9987], ["Ga", 0.4974, 0.0017, 0.9989], ["Ga", 0.6693, 0.3292, 0.9996], ["Ga", 0.8254, 0.6587, 0.9973], ["Ga", 0.8368, 0.1607, 0.9991], ["N", 0.167, 0.6676, 0.014], ["N", 0.3328, 0.0012, 0.0142], ["N", 0.1653, 0.1635, 0.0149], ["N", 0.3335, 0.4989, 0.0162], ["N", 0.5019, 0.8343, 0.0125], ["N", 0.5023, 0.3305, 0.0142], ["N", 0.6638, 0.6639, 0.0149], ["N", 0.8334, 0.994, 0.0143], ["N", 0.6683, 0.1612, 0.014], ["N", 0.8336, 0.4976, 0.0142], ["N", 0.9976, 0.8259, 0.0127], ["N", 0.9982, 0.3347, 0.014], ["Ga", 0.1642, 0.6666, 0.0583], ["Ga", 0.3332, 0.0003, 0.0576], ["Ga", 0.1661, 0.165, 0.0582], ["Ga", 0.3337, 0.4988, 0.0596], ["Ga", 0.5029, 0.8359, 0.058], ["Ga", 0.5008, 0.3325, 0.0578], ["Ga", 0.6674, 0.6669, 0.0579], ["Ga", 0.8338, 0.9995, 0.0575], ["Ga", 0.6675, 0.1664, 0.0574], ["Ga", 0.8333, 0.5001, 0.0573], ["Ga", 0.9989, 0.8317, 0.0568], ["Ga", 0.9984, 0.3338, 0.0576], ["N", 0.0, 0.5, 0.0723], ["N", 0.1667, 0.8333, 0.0723], ["N", 0.0, 0.0, 0.0723], ["N", 0.1667, 0.3333, 0.0723], ["N", 0.3333, 0.6667, 0.0723], ["N", 0.3333, 0.1667, 0.0723], ["N", 0.5, 0.5, 0.0723], ["N", 0.6667, 0.8333, 0.0723], ["N", 0.5, 0.0, 0.0723], ["N", 0.6667, 0.3333, 0.0723], ["N", 0.8333, 0.6667, 0.0723], ["N", 0.8333, 0.1667, 0.0723], ["Ga", 0.0, 0.5, 0.116], ["Ga", 0.1667, 0.8333, 0.116], ["Ga", 0.0, 0.0, 0.116], ["Ga", 0.1667, 0.3333, 0.116], ["Ga", 0.3333, 0.6667, 0.116], ["Ga", 0.3333, 0.1667, 0.116], ["Ga", 0.5, 0.5, 0.116], ["Ga", 0.6667, 0.8333, 0.116], ["Ga", 0.5, 0.0, 0.116], ["Ga", 0.6667, 0.3333, 0.116], ["Ga", 0.8333, 0.6667, 0.116], ["Ga", 0.8333, 0.1667, 0.116], ["N", 0.1667, 0.6667, 0.1303], ["N", 0.3333, 1.0, 0.1303], ["N", 0.1667, 0.1667, 0.1303], ["N", 0.3333, 0.5, 0.1303], ["N", 0.5, 0.8333, 0.1303], ["N", 0.5, 0.3333, 0.1303], ["N", 0.6667, 0.6667, 0.1303], ["N", 0.8333, 1.0, 0.1303], ["N", 0.6667, 0.1667, 0.1303], ["N", 0.8333, 0.5, 0.1303], ["N", 0.0, 0.8333, 0.1303], ["N", 1.0, 0.3333, 0.1303], ["Ga", 0.1667, 0.6667, 0.1739], ["Ga", 0.3333, 1.0, 0.1739], ["Ga", 0.1667, 0.1667, 0.1739], ["Ga", 0.3333, 0.5, 0.1739], ["Ga", 0.5, 0.8333, 0.1739], ["Ga", 0.5, 0.3333, 0.1739], ["Ga", 0.6667, 0.6667, 0.1739], ["Ga", 0.8333, 1.0, 0.1739], ["Ga", 0.6667, 0.1667, 0.1739], ["Ga", 0.8333, 0.5, 0.1739], ["Ga", 0.0, 0.8333, 0.1739], ["Ga", 1.0, 0.3333, 0.1739], ["N", 0.0, 0.5, 0.1882], ["N", 0.1667, 0.8333, 0.1882], ["N", 0.0, 0.0, 0.1882], ["N", 0.1667, 0.3333, 0.1882], ["N", 0.3333, 0.6667, 0.1882], ["N", 0.3333, 0.1667, 0.1882], ["N", 0.5, 0.5, 0.1882], ["N", 0.6667, 0.8333, 0.1882], ["N", 0.5, 0.0, 0.1882], ["N", 0.6667, 0.3333, 0.1882], ["N", 0.8333, 0.6667, 0.1882], ["N", 0.8333, 0.1667, 0.1882], ["Ga", 0.0, 0.5, 0.2319], ["Ga", 0.1667, 0.8333, 0.2319], ["Ga", 0.0, 0.0, 0.2319], ["Ga", 0.1667, 0.3333, 0.2319], ["Ga", 0.3333, 0.6667, 0.2319], ["Ga", 0.3333, 0.1667, 0.2319], ["Ga", 0.5, 0.5, 0.2319], ["Ga", 0.6667, 0.8333, 0.2319], ["Ga", 0.5, 0.0, 0.2319], ["Ga", 0.6667, 0.3333, 0.2319], ["Ga", 0.8333, 0.6667, 0.2319], ["Ga", 0.8333, 0.1667, 0.2319], ["N", 0.1667, 0.6667, 0.2462], ["N", 0.3333, 1.0, 0.2462], ["N", 0.1667, 0.1667, 0.2462], ["N", 0.3333, 0.5, 0.2462], ["N", 0.5, 0.8333, 0.2462], ["N", 0.5, 0.3333, 0.2462], ["N", 0.6667, 0.6667, 0.2462], ["N", 0.8333, 1.0, 0.2462], ["N", 0.6667, 0.1667, 0.2462], ["N", 0.8333, 0.5, 0.2462], ["N", 0.0, 0.8333, 0.2462], ["N", 1.0, 0.3333, 0.2462], ["H", 0.3333, 1.0, 0.269], ["H", 0.1667, 0.1667, 0.269], ["H", 0.3333, 0.5, 0.269], ["H", 0.5, 0.8333, 0.269], ["H", 0.6667, 0.6667, 0.269], ["H", 0.6667, 0.1667, 0.269], ["H", 0.8333, 0.5, 0.269], ["H", 0.0, 0.8333, 0.269], ["H", 1.0, 0.3333, 0.269], ["O", 0.9988, 0.526, 0.6651], ["N", 0.57, 0.7826, 0.7263], ["O", 0.6979, 0.9932, 0.9089], ["O", 0.558, 0.0356, 0.7216], ["O", 0.2978, 0.5826, 0.8358], ["N", 0.5547, 0.2641, 0.8403], ["Zr", 0.6212, 0.657, 0.6959], ["Zr", 0.8152, 0.481, 0.9327], ["N", 0.9653, 0.1275, 0.7713], ["Zr", 0.8122, 0.5063, 0.7014], ["O", 0.1836, 0.5141, 0.7285], ["N", 0.7705, 0.6096, 0.9575], ["Zr", 0.6822, 0.1374, 0.9335], ["O", 0.9056, 0.3877, 0.7143], ["N", 0.0101, 0.5213, 0.9546], ["N", 0.2678, 0.2265, 0.7891], ["O", 0.5272, 0.1351, 0.9037], ["Zr", 0.0144, 0.3432, 0.9384], ["O", 0.3388, 0.9937, 0.773], ["Zr", 0.8698, 0.1742, 0.8048], ["O", 0.3389, 0.199, 0.6684], ["O", 0.3647, 0.2485, 0.7311], ["O", 0.0801, 0.4957, 0.8667], ["Zr", 0.7053, 0.9035, 0.866], ["Zr", 0.568, 0.0891, 0.8612], ["Zr", 0.38, 0.6392, 0.7486], ["O", 0.6743, 0.487, 0.9014], ["Zr", 0.2697, 0.3963, 0.8071], ["O", 0.6301, 0.2998, 0.7199], ["N", 0.46, 0.5461, 0.7831], ["Zr", 0.5003, 0.38, 0.871], ["O", 0.464, 0.4842, 0.9614], ["O", 0.3273, 0.6911, 0.6687], ["O", 0.9973, 0.9851, 0.9584], ["O", 0.3115, 0.1957, 0.8997], ["O", 0.187, 0.9709, 0.7266], ["O", 0.0488, 0.6695, 0.7885], ["N", 0.0153, 0.6818, 0.7206], ["O", 0.3371, 0.7402, 0.7816], ["Zr", 0.6193, 0.623, 0.933], ["Zr", 0.9378, 0.2913, 0.8702], ["Zr", 0.4058, 0.7998, 0.8238], ["N", 0.5375, 0.2529, 0.7768], ["O", 0.6311, 0.5551, 0.8479], ["O", 0.8299, 0.2998, 0.7755], ["Zr", 0.3059, 0.3336, 0.932], ["O", 0.4466, 0.9994, 0.8256], ["Zr", 0.8187, 0.6572, 0.8709], ["O", 0.6969, 0.0135, 0.7869], ["O", 0.7007, 0.5206, 0.7877], ["O", 0.5494, 0.0313, 0.6663], ["O", 0.0084, 0.9953, 0.6649], ["O", 0.1487, 0.3059, 0.6675], ["Zr", 0.7138, 0.1968, 0.696], ["Zr", 0.2757, 0.5212, 0.8813], ["O", 0.4935, 0.0202, 0.9576], ["O", 0.5937, 0.7863, 0.8293], ["Zr", 0.7129, 0.3601, 0.8028], ["Zr", 0.6569, 0.6709, 0.8058], ["O", 0.3268, 0.1796, 0.9586], ["Zr", 0.1418, 0.7144, 0.9227], ["O", 0.6296, 0.8152, 0.6681], ["O", 0.1803, 0.0244, 0.8404], ["O", 0.155, 0.822, 0.6688], ["N", 0.131, 0.3232, 0.9018], ["O", 0.8344, 0.131, 0.7214], ["O", 0.0762, 0.9123, 0.7813], ["Zr", 0.7656, 0.9536, 0.7525], ["O", 0.8649, 0.82, 0.8418], ["Zr", 0.1678, 0.8036, 0.7553], ["O", 0.931, 0.9544, 0.7203], ["Zr", 0.1279, 0.0971, 0.7565], ["O", 0.3181, 0.3482, 0.8511], ["N", 0.435, 0.4954, 0.9034], ["O", 0.265, 0.6384, 0.9135], ["O", 0.9541, 0.0323, 0.8902], ["N", 0.8448, 0.3108, 0.9092], ["O", 0.4837, 0.5, 0.6678], ["Zr", 0.9741, 0.1266, 0.6904], ["O", 0.9258, 0.6203, 0.8401], ["O", 0.2348, 0.8974, 0.9013], ["O", 0.0433, 0.2193, 0.8398], ["O", 0.8821, 0.3594, 0.8302], ["O", 0.3113, 0.7841, 0.7232], ["Zr", 0.1377, 0.146, 0.8677], ["N", 0.7582, 0.1014, 0.8508], ["Zr", 0.8512, 0.9644, 0.931], ["Zr", 0.0515, 0.8225, 0.8213], ["O", 0.4331, 0.5046, 0.7226], ["O", 0.2045, 0.7668, 0.8339], ["O", 0.7709, 0.8036, 0.776], ["O", 0.5059, 0.8799, 0.8682], ["O", 0.6892, 0.5614, 0.7268], ["Zr", 0.0204, 0.8489, 0.6955], ["O", 0.716, 0.3503, 0.6669], ["O", 0.8441, 0.1648, 0.665], ["O", 0.2055, 0.8525, 0.958], ["O", 0.6743, 0.8102, 0.9571], ["N", 0.1123, 0.4206, 0.7893], ["Zr", 0.4508, 0.1239, 0.7387], ["O", 0.6852, 0.3083, 0.959], ["N", 0.8559, 0.1495, 0.9568], ["O", 0.1742, 0.3455, 0.9628], ["N", 0.8172, 0.675, 0.6745], ["Zr", 0.0813, 0.5523, 0.8212], ["Zr", 0.4853, 0.8594, 0.6935], ["Zr", 0.3472, 0.0442, 0.9295], ["O", 0.9519, 0.6495, 0.9038], ["Zr", 0.0048, 0.3331, 0.7473], ["O", 0.7432, 0.774, 0.8998], ["Zr", 0.5281, 0.4293, 0.7551], ["Zr", 0.3796, 0.1344, 0.8079], ["O", 0.1249, 0.2412, 0.7225], ["Zr", 0.1407, 0.6243, 0.6955], ["Zr", 0.3183, 0.3321, 0.693]]}, "definitions": "The barrier for holes is the channel's valence edge less the insulator's, and that for electrons is the insulator's conduction edge less the channel's. By our own rule, the glass's valence edge passes over one filled level for every 20 anions, which in oxides usually puts it 0.2 to 0.7 eV under the highest, and with nitrogen can put it further. Its conduction edge passes over up to as many empty levels that are spread over fewer than ten atoms.", "run_times": ["r²SCAN and HSE06 on the channel's crystal (4 atoms): 11 s on 16 vCPUs (Intel Xeon).", "melt, quench and vibrations of the glass with PET-MAD, 6 runs (101 atoms): 2,112 to 2,162 s each on 4 vCPUs (AMD EPYC).", "r²SCAN relaxation of the glass in the DFT code, 6 runs (101 atoms): 88 to 740 s each on 16 vCPUs (AMD EPYC).", "levels of the glass in the DFT code, once with HSE06 and twice with dielectric-dependent PBE0, 6 runs (101 atoms): 194 to 850 s each on 16 vCPUs (AMD EPYC, Intel Xeon).", "melt and quench of the insulator on the channel with PET-MAD, 10 runs (283 atoms): 1,457 to 4,417 s each on 16 vCPUs (AMD EPYC).", "r²SCAN relaxation of the stack in the DFT code, 10 runs (373 atoms): 389 to 956 s each on 16 vCPUs (AMD EPYC, Intel Xeon)."]}